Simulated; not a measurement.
{"what": "Modifying a surface, as before an etch: added Br, on bare Pt(111)", "coverage": "6 Br atoms in the cell, which is 7.5 per nm², or 1/2 for each (1×1) cell of the unreconstructed face", "series": "The coverage changes, through 1, 3, 4, 6, 9 and 12 in the cell.", "method": "Plane-wave PAW DFT in our DFT code, with a smooth cutoff centred on 570 eV, a shifted 4×4 mesh, a dipole correction, and Gaussian smearing of 0.2 eV, extrapolated to zero. Slabs and gases were relaxed in r²SCAN+rVV10. RPBE and rev-vdW-DF2 are single points on the r²SCAN+rVV10 structures and lattice, and of those only rev-vdW-DF2 has dispersion. The cell keeps the untreated lattice, so a modified layer can be strained. Energies have no zero-point, thermal or spin–orbit terms, and none is a barrier. Each slab's energy had a search for lower electronic states, spin-polarised ones included. Each gas is the lowest of a few shapes, in each functional's own lowest spin, which needn't be the measured ground state.", "starting_surface": "Pt₆₀, over 80.1 Å². The slab was cut from the bulk crystal, with 5 atomic layers. The lowest 2 are held at the bulk's places.", "search": "Basin hopping with short anneals, on the learned potentials PET-MAD-XS and PET-MAD-S (1.6), which have no spin, tried 11,183 structures, with the added atoms on the surface, in its bonds and beneath it. The lowest structures on like materials, at a lower coverage (repeated at other sites) and with other added elements were also tried here, first on a learned potential. The surface's own atoms could move, but none was added or lost. A structure didn't count if a molecule had come off, if two like added atoms had bonded, if one lay among the held atoms, or if it stood over 6 Å above the starting top. DFT calculated 16 of them and relaxed 14, with PET-MAD-S choosing the optimiser's steps. The lowest in this cell needn't be the real surface's form, nor one that it can reach.", "known_errors": "This kind's check against measurements passed for structures, and missed for energies and levels. In r²SCAN+rVV10, 25 bond lengths of adatoms on metals, Si and Ge were off by a mean 1.3% (0.03 Å), and the commonest site was right in all 30 layers, though for I on Ni(100) the lowest structure was a rebuilt one, and not the measured overlayer. It overbound H, O, Cl and I on metals by a mean 12% of the bond to the free atom (0.41 eV in 14 cases, against a mark of 8%), and by 28% in the four with a halogen. On those 14, rev-vdW-DF2 erred by 12% and RPBE by 5%. They take the lowest calculated coverage, which can be below the measured one. In r²SCAN+rVV10, eight changes of a work function, ionisation energy or electron affinity were off by a mean 38% (0.51 eV, against a mark of 25%), and 11 of 12 measured signs were right. The largest error was 87% (2.6 eV), for O on diamond, where the search found a rebuilt layer that the real surface needn't have. Against nine measured enthalpies of reactions among main-group gases, the bare electronic energies were off by a mean 2% (0.16 eV) in r²SCAN+rVV10, 8% in RPBE, 5% in rev-vdW-DF2 and 2% in HSE06. Against four of tungsten's fluorides, which also lack spin–orbit coupling, r²SCAN+rVV10 overbound by a mean 7% (0.9 eV). Removal energies haven't been checked against measurements, and aren't etch rates. They can jump by several eV between coverages, with how well the hole heals. Of about 1,600 whose remaining atoms another calculation also reached, a fifth were over 10% lower with the rest in its lowest known form. RPBE's removal energies can be far below the others'. In one test each on Si, TiN and HfO₂, relaxing the slabs in RPBE at its own volume raised them by 1, 5 and 19% (up to 0.65 eV), which closed under a fifth of that difference. A second search, twice as hard and from another seed, ended over 0.05 eV a cell above or below the first in 3 of 78 plain overlayers, and in 33 of 76 rebuilt layers. Those 33 differed by a median 3% of the mean reaction energy (0.04 eV), and four by over 10%. On the same structures and one k-point, VASP differed from our DFT code by a mean 0.7% in both 173 reaction energies (0.01 eV) and 100 removal energies (0.03 eV). Lower structures can still have been missed. A rebuilt layer's shift of levels depends on the structure that its search ended in, which all the methods share. In 76 such layers a second search moved it by a mean 22% (0.24 eV) in r²SCAN+rVV10, and by up to 2 eV, with a change of sign. It moved 78 plain overlayers' shifts by a mean 4%, and seven of those by 0.05 to 0.5 eV.", "doubts": ["Some of these results are doubtful; see the notes after them."], "lowest_structure_in_r²SCAN+rVV10": "Back bonds broken in the cell: 9. Added atoms that lie beneath a neighbour: 1. Atoms other than H, N, O, S and halogens that lie over 1.2 Å from the starting places that they best match: 1 Pt (up to 5.3 Å; 1 lifted by over 1.5 Å, and at most 2.7). New bonds among the surface's own atoms: 1 Pt–Pt. A structure with no broken back bond, and no added atom beneath a neighbour, is within 0.01 eV for each added atom, which is too near to rank.", "reaction_energies_eV (negative is downhill)": [{"reaction": "1/2 Br₂(g) → Br(surface)", "mean_from_the_starting_surface": {"r²SCAN+rVV10": -1.45, "RPBE": -0.74, "rev-vdW-DF2": -1.24}, "methods_on_its_sign": "they agree", "mean_from_4_to_6_in_the_cell": {"r²SCAN+rVV10": -1.04, "RPBE": -0.6, "rev-vdW-DF2": -0.89}}, {"reaction": "Br(g) → Br(surface)", "mean_from_the_starting_surface": {"r²SCAN+rVV10": -2.62, "RPBE": -1.86, "rev-vdW-DF2": -2.48}, "methods_on_its_sign": "they agree"}, {"reaction": "HBr(g) → Br(surface) + 1/2 H₂(g)", "mean_from_the_starting_surface": {"r²SCAN+rVV10": -0.93, "RPBE": -0.27, "rev-vdW-DF2": -0.8}, "methods_on_its_sign": "they agree"}], "taking_off_an_atom": {"about": "The energy to take one atom of the surface into the gas, alone or with ligands from within 5 Å. PET-MAD-S ranked up to 12 unlike atoms that have enough within that reach, mostly with only their own and the nearest others, and DFT relaxed what the easiest of those left behind. That had no further search, so each value is an upper bound on its reaction's energy in this cell. A lone atom was taken from a modified site. Bonds and moves are net changes, since a like atom can drop into the hole. Only these products were tried.", "from_this_surface": [{"leaves_as": "PtBr(g)", "its_unpaired_electrons_in_r²SCAN+rVV10": 1, "energy_eV": {"r²SCAN+rVV10": 4.72, "RPBE": 3.18, "rev-vdW-DF2": 4.43}, "methods_on_the_sign": "they agree", "bonds_cut": {"Pt–Pt": 1, "Pt–Br": 3}, "its_ligands": "It had 1 of its 1 ligand already.", "atoms_tried": 7, "largest_move_of_the_rest_Å": 0.38}, {"leaves_as": "PtBr₂(g)", "its_unpaired_electrons_in_r²SCAN+rVV10": 2, "energy_eV": {"r²SCAN+rVV10": 3.66, "RPBE": 1.72, "rev-vdW-DF2": 3.34}, "methods_on_the_sign": "they agree", "bonds_cut": {"Pt–Pt": 1, "Pt–Br": 3}, "its_ligands": "It had 2 of its 2 ligands already.", "atoms_tried": 7, "largest_move_of_the_rest_Å": 0.38}, {"leaves_as": "PtBr₄(g)", "its_unpaired_electrons_in_r²SCAN+rVV10": 2, "energy_eV": {"r²SCAN+rVV10": 5.5, "RPBE": 2.47, "rev-vdW-DF2": 4.76}, "methods_on_the_sign": "they agree", "bonds_cut": {"Pt–Pt": 1, "Pt–Br": 4}, "its_ligands": "It had 4 of its 4 ligands already.", "atoms_tried": 5, "largest_move_of_the_rest_Å": 0.14}], "from_the_starting_surface": [{"leaves_as": "Pt(g)", "its_unpaired_electrons_in_r²SCAN+rVV10": 2, "energy_eV": {"r²SCAN+rVV10": 7.4, "RPBE": 5.82, "rev-vdW-DF2": 7.03}, "methods_on_the_sign": "they agree", "bonds_cut": {"Pt–Pt": 9}, "atoms_tried": 1, "largest_move_of_the_rest_Å": 0.11, "doubts": ["Some of these results are doubtful; see the notes after them."], "notes_on_the_results": {"doubts": ["It's magnetic in r²SCAN+rVV10 (11.0 μB over all atoms) but hardly or not at all in RPBE, so that may be r²SCAN's known excess of magnetism."]}}]}, "the_modified_layer": {"about": "All in r²SCAN+rVV10, as means over each group. For the surface's own atoms, two numbers are the values before and after the modification. Bonds are judged by distance. A back bond joins two of the starting surface's atoms, other than H and terminal groups, and counts as broken once it's 25% longer or another atom has gone into it. ICOHP (more negative for a stronger covalent bond, and not a bond energy) and the bond order ICOBI come from our DFT code's own, still provisional projection, and compare only between bonds of the same elements. Bader's charges are left out where their basins are in doubt. Löwdin's depend on the projection, and show only trends.", "added_atoms": [{"atoms": "4 Br, bonded to 2 Pt", "height_over_those_Å": 1.6, "Bader_charge_e": -0.16, "Löwdin_charge_e": -0.13, "Br–Pt": {"length_Å": 2.482, "ICOHP_eV": -2.29, "ICOBI": 0.38}}, {"atoms": "1 Br, bonded to 3 Pt, with at least one of those over 0.6 Å above it", "height_over_those_Å": 1.17, "Bader_charge_e": -0.12, "Löwdin_charge_e": -0.05, "Br–Pt": {"length_Å": 2.534, "ICOHP_eV": -1.86, "ICOBI": 0.28}}, {"atoms": "1 Br, bonded to 1 Pt", "height_over_those_Å": 1.35, "Bader_charge_e": -0.29, "Löwdin_charge_e": -0.29, "Br–Pt": {"length_Å": 2.401, "ICOHP_eV": -3.03, "ICOBI": 0.57}}], "lowest_and_highest_added_atom_over_the_starting_top_Å": [1.95, 4.03], "mean_distance_to_the_nearest_like_added_atom_Å": {"Br": 3.46}, "the_surface's_atoms": [{"atoms": "8 Pt, bonded to 1 Br of the added atoms", "rise_Å": -0.01, "Bader_charge_e": [-0.05, 0.06], "change_of_Löwdin_charge_e": 0.12, "size_of_the_Hirshfeld_moment_μB": [0.18, 0], "back_bonds_an_atom": {"before": 9.0, "kept": 8.2, "broken": 0.8}, "kept_back_bonds": {"to": "Pt", "length_Å": [2.783, 2.771], "ICOHP_eV": [-1.08, -1.08], "ICOBI": [0.182, 0.174]}}, {"atoms": "1 lifted Pt, bonded to 4 Br of the added atoms", "rise_Å": 2.69, "Bader_charge_e": [-0.06, 0.4], "change_of_Löwdin_charge_e": 0.4, "size_of_the_Hirshfeld_moment_μB": [0.18, 0], "back_bonds_an_atom": {"before": 9.0, "kept": 0.0, "broken": 9.0, "new": {"Pt": 1.0}}}], "broken_back_bonds_in_the_cell": 9, "the_cell's_net_and_summed_absolute_moments_μB": {"before": [14.55, 14.5]}}, "levels_eV": {"work_function_before_and_after": {"r²SCAN+rVV10": [5.79, 5.52], "RPBE": [5.5, 5.23], "rev-vdW-DF2": [5.93, 5.52]}, "its_change": {"r²SCAN+rVV10": -0.28, "RPBE": -0.27, "rev-vdW-DF2": -0.41}}, "other_structures": {"others_that_r²SCAN+rVV10_relaxed_to_within_0.01_to_0.2_eV_a_cell": 6, "some_with_other_sites_or_bonds (which needn't be the next lowest)": [{"r²SCAN+rVV10_energy_above_this_one_eV_a_cell": 0.01, "added_atoms": "3 Br bonded to 2 Pt; 2 Br bonded to 1 Pt; 1 Br bonded to 3 Pt, in an fcc hollow. Broken bonds of the surface's own: 0."}]}, "structure": {"about": "Relaxed in r²SCAN+rVV10, in Cartesian Å, and without its 36 deepest atoms.", "cell": [[9.615, 0.0, 0.0], [-4.807, 8.327, 0.0], [0.0, 0.0, 29.0]], "added": ["Br 7.06 4.16 15.08", "Br -0.63 1.70 13.65", "Br -0.63 6.62 13.65", "Br 1.85 4.16 13.06", "Br 4.99 5.98 13.01", "Br 4.99 2.34 13.00"], "others": ["Pt -0.57 4.16 13.73", "Pt -0.80 1.39 11.17", "Pt -0.80 6.93 11.17", "Pt -0.81 4.16 11.04", "Pt 6.41 0.00 11.02", "Pt -3.21 8.32 11.01", "Pt -3.18 5.55 11.01", "Pt 6.44 2.77 11.01", "Pt 3.97 1.33 11.01", "Pt 3.97 6.99 11.01", "Pt 1.60 2.73 10.97", "Pt 1.60 5.59 10.97", "Pt 5.55 4.16 8.82", "Pt 3.25 8.32 8.81", "Pt 3.25 0.00 8.81", "Pt -1.65 5.55 8.81", "Pt 7.97 2.77 8.81", "Pt 3.24 2.81 8.80", "Pt 3.24 5.51 8.80", "Pt 0.82 6.90 8.78", "Pt 0.82 1.43 8.78", "Pt 5.62 1.37 8.73", "Pt -4.00 6.95 8.73", "Pt 0.78 4.16 8.73"]}, "notes_on_the_results": {"doubts": ["Of the starting surface: It's magnetic in r²SCAN+rVV10 (14.5 μB over all atoms) but hardly or not at all in RPBE, so that may be r²SCAN's known excess of magnetism."]}, "run_times": ["r²SCAN+rVV10 relaxation of the starting surface in our DFT code, with other functionals' single points (60 atoms): 2,117 s on 16 vCPUs (AMD EPYC).", "r²SCAN+rVV10 relaxations of a gas in our DFT code, with other functionals' single points, 8 runs (1 to 5 atoms): 29 to 3,053 s each on 8 vCPUs (AMD EPYC).", "relaxations with the treatment undone, on the learned potential PET-MAD-S (1.6): 13 s on 32 vCPUs (AMD EPYC).", "r²SCAN+rVV10 relaxations of the surfaces that products leave behind, in our DFT code, with other functionals' single points, 2 runs (59 to 64 atoms): 1,170 to 4,438 s each on 32 vCPUs (AMD EPYC, Intel Xeon).", "basin hopping on the learned potentials PET-MAD-XS and PET-MAD-S (1.6), 2 runs (66 atoms): 885 to 1,274 s each on 16 vCPUs (AMD EPYC).", "r²SCAN+rVV10 relaxations of a coverage's candidates in our DFT code, with other functionals' single points (66 atoms): 14,121 s on 32 vCPUs (AMD EPYC).", "relaxations with a learned potential, and not DFT, 4 runs (66 atoms): 1 to 2 s each on one shared H100.", "a look for atoms to remove, on the learned potential PET-MAD-S (1.6): 33 s on 32 vCPUs (AMD EPYC 9755)."]}